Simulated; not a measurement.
{"formula": "Ba3Sr5Ti8O24", "space_group": "P4/mmm", "property": "orbital make-up of the electronic states", "method": {"name": "r²SCAN, with Löwdin's projections of the states", "program": "our DFT code", "known_error": "In our tests on 61 crystals, our DFT code and VASP agreed within 0.05 eV on a centre and 1 point on a share nine times in ten, but another choice of orbitals often changes a share by 10 to 60% of itself, and typically moves a centre by 0.1 eV, or by 0.3 for an early metal's d and 0.7 for a metal's p."}, "notes": ["Our DFT code projects the states on free atoms' orbitals, made orthogonal by Löwdin's method, and our own script averages over energy, so counts and shares are approximate.", "A shell's centre is the mean energy of the middle 80% of its filled states, over all its element's atoms, and its marks are the means around their 10% and 90% points. Its count includes its share of the bonds, so a formally empty shell has one too.", "What a shell has below the lowest energy that is counted, as in the 2s bands of N, O and F, is left out, so its count can be short.", "Energies are from the valence-band top, and states are counted down to −12 eV, or −17 for Ba 5p. A shell may have gaps between its marks, so its centre is a mean and needn't be a level. Weight in a distant band can pull a mark far out, and the centre too.", "The shares of the highest filled and the lowest empty state are means over any states that are degenerate with them. Those within 0.3 eV can differ, since a flatter band nearby can outweigh that state.", "The rest of the states lies in shells that aren't named, such as most elements' outer s, or in no orbital, as between the atoms. Most metals' empty p shells aren't projected on, so their neighbours' counts and shares take in part of that weight.", "The empty d shells of Ba and Sr are projected on for the shares, and not for the counts.", "The d shells of Ba and Sr are wide enough to take in part of the neighbours' states, so their weight in the filled states can be too high.", "These states are calculated without spin–orbit coupling, which would split Ba 5p.", "The remaining notes are on the crystal's structure and ground state.", "The gap in r²SCAN is typically 20 to 30% too narrow, by our tests."], "values": {"filled_shells": {"Ba 5p": {"electrons_per_atom": 5.9, "centre_eV": -10.13, "lower_mark_eV": -10.4, "upper_mark_eV": -8.0}, "Ti 3d": {"electrons_per_atom": 2.0, "centre_eV": -3.24, "lower_mark_eV": -4.2, "upper_mark_eV": -1.7}, "O 2p": {"electrons_per_atom": 5.1, "centre_eV": -2.19, "lower_mark_eV": -4.0, "upper_mark_eV": -0.6}}, "shares_within_0.3_eV_of_the_valence_band_top_percent": {"O 2p": 97, "Sr 4d": 1, "Ba 5d": 1, "the rest": 1}, "shares_within_0.3_eV_of_the_conduction_band_bottom_percent": {"Ti 3d": 94, "O 2p": 3, "Sr 4d": 1, "Ba 5d": 1}, "shares_of_the_highest_filled_state_percent": {"O 2p": 99, "the rest": 1}, "shares_of_the_lowest_empty_state_percent": {"Ti 3d": 96, "Sr 4d": 2, "Ba 5d": 2}}, "structure": {"cell": {"a": 7.88, "c": 7.879}, "sites": [["Ba", "1a", 0, 0, 0], ["Ba", "2f", 0, 0.5, 0], ["Sr", "1b", 0, 0, 0.5], ["Sr", "1c", 0.5, 0.5, 0], ["Sr", "1d", 0.5, 0.5, 0.5], ["Sr", "2e", 0, 0.5, 0.5], ["Ti", "8r", 0.2513, 0.2513, 0.2538], ["O", "4j", 0.2534, 0.2534, 0], ["O", "4k", 0.2515, 0.2515, 0.5], ["O", "8s", 0.251, 0, 0.2575], ["O", "8t", 0.2528, 0.5, 0.2554]], "relaxed_in": "r²SCAN", "starting_structure": "a calculated one from the Materials Project"}, "ground_state": {"method": "r²SCAN", "program": "our DFT code", "energy_above_hull_meV_per_atom": 5, "magnetic_order": "none"}, "notes_on_the_results": {"notes": ["The highest energy at which Ba 5p holds most of the states is −9.86 eV, and the next band begins 5.20 eV above that."]}, "run_times": {"this_property": ["Our DFT code, r²SCAN single point with density of states, 2 runs (40 atoms, 4×4×4 k-mesh, 7×7×7 k-mesh for the density of states): 57 to 65 s each on 16 vCPUs (AMD EPYC).", "Of these, the runs added for the analysis of the shells (methods run: r²SCAN) used 15 vCPU-minutes.", "Of these, the runs added for the analysis of the band edges (methods run: r²SCAN) used 17 vCPU-minutes.", "A calculation may also rest on runs that weren't added for it."]}}